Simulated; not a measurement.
{"step": "SiH3SiH2SiH2* → SiH3SiH2* + SiH2*", "face": "ScSi(010)", "about": "Part of a network of reactions for the thermal atomic layer deposition of ScSi on itself. The slab was cut from the crystal at rev-vdW-DF2's lattice (a = 3.975, b = 9.870, c = 3.658 Å), and is 7.6 Å thick, with its lowest 50% of atoms held and Sc and Si outermost. In rev-vdW-DF2 it had the lowest surface energy of 26 endings of 9 low-index faces that aren't polar, each in its smallest cell, at chemical potentials midway between those of the film's equilibria with its two neighbouring solids. In rev-vdW-DF2's tests of this slab with Cl, CO and an adatom, a finer k-mesh than the energies' moved an energy of adsorption by up to 0.01 eV (0.6%), a wider cell (where the site was the same) by 0.007 eV (0.3%), and more held layers by 0.02 eV (1.1%), where the percentages are of those energies' mean size. Its low work function can bring the program's warning of density in the vacuum, but 7.5 Å more vacuum moved the energies of HN(CH₃)₂, CH₃ and Br by at most 0.001 eV (0.1% of their binding).", "method": "Plane-wave PAW DFT in our DFT code. rev-vdW-DF2 made the structures and vibrations, from starts that learned potentials proposed, and r²SCAN+rVV10, optB88-vdW and RPBE are single points on those structures. optB88-vdW is close kin to rev-vdW-DF2, so their agreement shows little, and RPBE has no dispersion, so it binds large fragments too weakly. A star marks what is adsorbed. Each fragment is alone in its cell on a clean face, where a film that grows is crowded and rough. Energies are electronic, with no zero-point energy unless they say so. The slab is Sc32Si32, with its lowest 32 atoms held, in a cell of 1.16 nm² by 25 Å, with a dipole correction. Its k-mesh is 2×2 shifted for structures and 3×3 for energies, which are extrapolated from a Gaussian smearing of 0.2 eV. Each energy had a search for lower electronic states. rev-vdW-DF2's also tested for a magnet, and the other methods have spin only where it found one. Wavenumbers are with the slab held still, so by the reduced mass the stretch of a bond to one of its atoms is too low, by up to about half where that atom is much the lighter. Reactants and products are each at their lowest found, and apart, from runs that aren't among those timed here. Atoms count as bonded within 1.22 times the sum of their covalent radii plus 0.1 Å, and hollows of different stacking aren't told apart.", "search": "The learned potential PET-MAD began 18 scans and 40 guesses with the bonds half made, and refined the lowest, which it also tried at 24 other places. Another learned potential climbed from 32 copies of the lowest tops. DFT tried 3 of the lowest paths, and a lower one may exist. Moves between sites and conformers are taken to be faster than the step. One calculator jumped between all these structures, which is the likely cause of any warning on its trajectory's energy.", "known_errors": ["Against 15 barriers of small molecules on Ru, Rh, Ir and NiAl, derived from measurements (three are those of functionals that match molecular beams, one of them RPBE), the mean absolute error was 0.41 eV (46% of the mean size) in rev-vdW-DF2, 0.50 (55%) in r²SCAN+rVV10, 0.35 (39%) in optB88-vdW and 0.16 (18%) in RPBE. On average rev-vdW-DF2 put the 7 from the gas 0.56 eV (77%) too low, the 5 splittings on the surface 0.29 eV (31%) too low and the 3 recombinations 0.28 eV (22%) too high. In rev-vdW-DF2, 29 differences between them of over 0.2 eV (0.87 on average) were 58% off, and 86% had the right sign. So rev-vdW-DF2 missed our pass mark (0.2 eV and 25%, with differences under 50% off and 85% right in sign). RPBE met it. Trends between faces are barely tested. No measured case had a halogen, a precursor or a large ligand, or was on Mo or a silicide.", "A random 162 steps were searched again on PET-MAD alone, about three times as hard and from another seed. In rev-vdW-DF2 its top was over 0.1 eV lower (about 14% of a typical barrier) in 24, and that much higher in 11. Only 10 of the lower ones were converged saddles that lead to the products, and those were at most 0.5 eV lower.", "As a test of the program alone, VASP made r²SCAN+rVV10 single points on the same structures for 1099 steps of smaller fragments without spin. Its barriers differed from our DFT code's by a mean 0.004 eV (0.6% of their mean size), and by at most 0.03."], "outcome": "The top is a saddle that was converged on DFT's forces, with a negative curvature along its mode. DFT relaxations from its two sides gave the structures before and after it. Those could stop at 0.05 eV/Å, so either may be a shelf and no true minimum.", "top_above_the_reactants_eV": {"rev-vdW-DF2": 0.66, "r²SCAN+rVV10": 0.73, "optB88-vdW": 0.64, "RPBE": 0.65, "range": "0.09 eV, 13% of their mean size (0.09 eV without RPBE)"}, "reaction_energy_eV": {"rev-vdW-DF2": -0.42, "r²SCAN+rVV10": -0.47, "optB88-vdW": -0.46, "RPBE": -0.51, "range": "0.09 eV, 19% of their mean size (0.05 eV without RPBE)", "signs": "agree"}, "rates": {"about": "By transition-state theory, at kT/h over the highest in free energy of the top and the two sides, with no tunnelling, diffusion or count of equivalent paths. Where two fragments meet, a constant is per site, and is to be multiplied by both coverages. The adsorbate's atoms vibrate harmonically on a rigid slab, with imaginary modes and those under 50 cm⁻¹ raised to that, which understates the entropy of what is loosely bound.", "°C": [200, 300, 400], "forward": {"rev-vdW-DF2_zero_point_change_to_the_top_eV": -0.05, "rev-vdW-DF2_prefactor_over_the_top_at_300_°C_per_s": "7.4e+12", "log10_rate_constant_per_s": {"rev-vdW-DF2": [6.3, 7.5, 8.3], "r²SCAN+rVV10": [5.5, 6.9, 7.8], "optB88-vdW": [6.5, 7.7, 8.5], "RPBE": [6.4, 7.5, 8.4], "range": [1.0, 0.8, 0.7], "range_without_RPBE": [1.0, 0.8, 0.7]}}, "backward": {"rev-vdW-DF2_zero_point_change_to_the_top_eV": 0.0, "rev-vdW-DF2_prefactor_over_the_top_at_300_°C_per_s": "1.0e+13", "log10_rate_constant_per_s": {"rev-vdW-DF2": [1.5, 3.6, 5.0], "r²SCAN+rVV10": [0.2, 2.5, 4.1], "optB88-vdW": [1.3, 3.4, 4.8], "RPBE": [0.7, 2.9, 4.4], "range": [1.3, 1.1, 0.9], "range_without_RPBE": [1.3, 1.1, 0.9]}}}, "in_rev-vdW-DF2": {"apart": {"SiH3SiH2SiH2*": "Si to 2 Sc and 1 Si; H to 1 Sc (×4); Si to 2 Sc (×2)", "SiH2*": "Si to 4 Sc and 1 Si; H to 2 Sc (×2)", "SiH3SiH2*": "Si to 2 Sc (×2); H to 1 Sc (×3)"}, "along_the_path": {"before": {"eV_against_the_top_on_the_structures_mesh": -0.4, "parting_Si1–Si4_Å": 2.43, "bonded": "Si to 2 Sc; Si to 1 Sc; H to 1 Sc (×3); Si to 2 Sc and 1 Si"}, "top": {"eV_against_the_top_on_the_structures_mesh": 0.0, "parting_Si1–Si4_Å": 2.84, "bonded": "Si to 2 Sc (×2); H to 1 Sc (×4); Si to 2 Sc and 1 Si"}, "after": {"eV_against_the_top_on_the_structures_mesh": -0.8, "parting_Si1–Si4_Å": 4.19, "bonded": "Si to 4 Sc and 1 Si; H to 1 Sc (×4); Si to 2 Sc (×2)"}}, "at_the_top": {"bonds_to_the_slab_Å": {"Si1–Sc(s)": [2.56, 2.87], "H3–Sc(s)": [2.28], "Si4–Sc(s)": [2.92, 3.07], "H6–Sc(s)": [2.06], "Si7–Si(s)": [2.82], "Si7–Sc(s)": [2.9, 2.92], "H8–Sc(s)": [1.96], "H10–Sc(s)": [1.98]}, "own_bonds_Å": {"Si1–H2": 1.51, "Si1–H3": 1.57, "Si1–Si4": 2.84, "Si4–H5": 1.52, "Si4–H6": 1.58, "Si4–Si7": 2.4, "Si7–H8": 1.65, "Si7–H9": 1.51, "Si7–H10": 1.67}, "bader_charge_e": -1.54, "bader_charges_e": {"Si1": 0.9, "Si4": 0.92, "Si7": 1.3}, "work_function_eV": {"clean": 2.93, "with_it": 3.99}, "d_band_centre_of_the_bonded_atoms_when_clean_eV": 1.38, "largest_move_of_a_slab_atom_Å": 0.14, "wavenumbers_cm-1": "132i 84 116 142 165 169 180 255 288 361 366 386 406 477 534 573 586 634 783 960 1077 1098 1134 1356 1452 1715 1740 2011 2031 2055", "structure_Å": "Si1 0.00 0.00 2.07; H2 0.63 -0.53 3.33; H3 -1.43 -0.62 2.25; Si4 -0.19 2.82 2.31; H5 -0.50 2.59 3.77; H6 -1.56 3.57 2.06; Si7 1.38 4.63 2.10; H8 2.69 3.65 1.88; H9 1.94 5.11 3.43; H10 0.42 5.99 2.00; Sc(s) 0.84 1.30 0.03; Sc(s) -1.57 -1.38 0.11; Sc(s) -2.01 3.90 0.07; Si(s) 0.64 3.94 -0.53; Sc(s) 0.49 6.57 0.12; Sc(s) 3.33 3.97 0.06"}}, "run_times": ["a search for a fragment's poses with the learned potential PET-MAD (74 atoms): 299 s on 16 vCPUs (AMD EPYC).", "a search for a step's saddles with the learned potential PET-MAD (74 atoms): 1,132 s on 16 vCPUs (AMD EPYC).", "rev-vdW-DF2 search for a saddle and its ends in our DFT code, with the learned potential PET-MAD choosing the steps, 2 runs (74 atoms): 711 to 1,003 s each on 16 vCPUs (Intel Xeon).", "rev-vdW-DF2 relaxation of a slab in our DFT code (64 atoms): 66 s on 16 vCPUs (Intel Xeon).", "rev-vdW-DF2 single point on a slab in our DFT code, with a search for lower electronic states, 3 runs (64 to 74 atoms): 26 to 289 s each on 16 vCPUs (AMD EPYC, Intel Xeon).", "r²SCAN+rVV10 single point on a slab in our DFT code, with a search for lower electronic states, 2 runs (64 to 74 atoms): 99 to 157 s each on 16 vCPUs (AMD EPYC).", "optB88-vdW single point on a slab in our DFT code, with a search for lower electronic states, 2 runs (64 to 74 atoms): 34 to 40 s each on 16 vCPUs (AMD EPYC).", "RPBE single point on a slab in our DFT code, with a search for lower electronic states, 2 runs (64 to 74 atoms): 48 to 60 s each on 16 vCPUs (Intel Xeon).", "searches for saddles and their ends with a learned potential, and not DFT (74 atoms): 36 s on one shared H100.", "rev-vdW-DF2 force constants of an adsorbate by finite differences in our DFT code, 2 runs (74 atoms): 354 to 590 s each on 16 vCPUs (AMD EPYC, Intel Xeon)."]}